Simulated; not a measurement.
{"formula": "Cu3VTe3S", "space_group": "R3m", "property": "point defect", "of": {"defect": "S on Te's site"}, "method": {"name": "r²SCAN supercell at one k-point, searched from several starting structures in PBEsol, corrected for its size, and set against HSE06's band edges", "program": "VASP 6.6.1, with our DFT code for the band edges and the permittivity, and pydefect 0.10.1 for the correction"}, "notes": ["Charges from +2 to −2 were calculated, in a supercell of 48 atoms whose images lie 9.9 Å apart. There, at one mean-value k-point, away from Γ, VASP relaxed 15 defect structures with PBEsol, and then, with r²SCAN, the best at each charge that the defect held. A relaxation stops, often at its first step in the second functional, once it is predicted to gain under 4 meV more in the first or 8 meV in the second, and that gain is counted. One that runs out of steps may have up to 50 meV left. The size correction (after Kumagai and Oba) uses a static permittivity of 9.6 to 10.3 by axis.", "An electron that might trap itself beside it wasn't sought. Only the nearest neighbours are listed, so longer bonds may be left out.", "The remaining notes are on the crystal's structure and ground state.", "r²SCAN puts Cu's and Ag's filled d levels too high, so such a compound's gap is typically 0.6 to 1.1 eV too narrow, and can close."], "values": {"host_band_gap_eV": 1.05, "stable_charges": [0], "transition_levels": [], "formation_energy_with_fermi_level_at_valence_band_top_eV": {"0": 0.14}, "formation_energy_with_fermi_level_in_mid_gap_eV": 0.14}, "structure": {"cell": {"a": 8.055, "c": 10.308}, "sites": [["Cu", "9b", 0.1599, 0.8401, 0], ["V", "3a", 0, 0, 0.1677], ["Te", "9b", 0.1727, 0.8273, 0.2496], ["S", "3a", 0, 0, 0.9538]], "relaxed_in": "r²SCAN", "starting_structure": "a calculated one, made by putting other elements into a structure from the Materials Project or the Crystallography Open Database and relaxing it with the learned potential PET-OMat"}, "ground_state": {"method": "r²SCAN", "program": "our DFT code", "energy_above_hull_meV_per_atom": 3, "magnetic_order": "none"}, "notes_on_the_results": {"notes": ["Aligned by the mean electrostatic potential, HSE06's valence-band top lies 0.32 eV below r²SCAN's, and its conduction-band bottom 0.13 eV above r²SCAN's, whose gap is 0.60 eV with the supercell's settings. These values leave out spin–orbit coupling, which narrows the ground state's gap by 0.04 eV. Unless it is said below, a deep level stays put while those edges move, so its depth changes by that edge's shift.", "The defect is neutral at every Fermi level, with no level in the gap.", "At a charge of 0, it has 1 V at 2.21 Å and 3 Cu at 2.32 Å, where Te had 1 V at 2.55 Å and 3 Cu at 2.57 Å, and lies 0.3 Å off the site.", "These energies put the crystal 3 meV per atom above its competing phases of other formulas, which is within the functional's error, so it is taken as level with them, which narrows the chemical potentials' range or fixes them."], "on_the_method": {"known_error": "This sort of defect wasn't checked systematically, but donors' levels deeper than 0.1 eV were 0.4 eV from measured ones on average, and anion vacancies' 0.6 eV; formation energies were 0.5 eV off for Schottky and Frenkel pairs, nearly all in halides, and a like calculation of neutral oxygen vacancies was 0.8 eV off."}}, "run_times": {"this_property": ["Our DFT code, HSE06 single point with band energies (8 atoms, 108 k-points, bands at 5 k-points): 1.9 min on 16 vCPUs (Intel Xeon).", "Our DFT code, HSE06 single point (8 atoms, 108 k-points): 52 s on 16 vCPUs (Intel Xeon).", "Our DFT code, r²SCAN single point with band energies (8 atoms, 108 k-points, bands at 4 k-points): 13 s on 4 vCPUs (Intel Xeon).", "Our DFT code, r²SCAN DFPT Γ-point phonons, permittivity and Born charges with their ground state (8 atoms, 112 k-points, 250-point k-mesh for the density and further k-points of its own for the field's response): 66 s on 16 vCPUs (AMD EPYC).", "pydefect, finite-size charge corrections, 12 runs: 2 to 4 s each on 4 vCPUs, summing to 37 s.", "Its runs, timed or not, include those on the perfect crystal, and any on an element, but not those behind its hull of competing phases."]}}